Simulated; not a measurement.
{"formula": "Sr3AcFe2O8", "space_group": "Amm2", "property": "relaxed structure and formation energy", "method": {"name": "r²SCAN+U (U = 2.5 eV on Fe)", "program": "dft", "known_error": "On oxides and halides with a U in our tests, it missed measured formation enthalpies by 0.03 eV per atom and volumes by 1% on average."}, "notes": ["A learned potential took the relaxation's first steps, and DFT finished it. No distortion of lower symmetry was looked for, except any that an order of spins or orbitals brings, so the crystal may be unstable against one.", "The values with spin–orbit coupling rest on a further run, with no atom moved and the spins started along c. All the others leave it out.", "The hull is built from a list of measured and predicted phases of these elements, in the same method. Most of those were relaxed by a learned potential and then loosely by DFT, which in a few left the potential's cell as it was.", "The energies of the metals with a U, and of O₂, F₂ and Cl₂, each have a shift that is fitted to measured formation enthalpies.", "A label such as Sr1 counts that element's sites, in the structure's order.", "The formation energy is relative to fcc Sr (ferromagnetic in r²SCAN, unlike the real metal; the moments lower that metal by about 8 meV per Sr atom), Fe's fitted energy, fcc Ac and O₂'s fitted energy.", "Our list of phases has no other structure of this formula, so none was compared.", "Actinium has no stable isotope, so this crystal is radioactive.", "Its gap is called direct or indirect in the zone of the magnetic cell, which is 4 times as large as the crystal's primitive cell and folds its bands.", "In our tests on oxides, the gap in r²SCAN with a U missed measured ones by 0.5 eV on average, and was about as often too wide as too narrow.", "r²SCAN+U can choose the wrong magnetic order, or give one to a crystal that really has none."], "caution": "Some of these results are doubtful; see the notes after them.", "structure": {"cell": {"a": 5.484, "b": 5.484, "c": 12.732}, "sites": [["Sr", "2a", 0, 0, 0], ["Sr", "2a", 0, 0, 0.2835], ["Sr", "2b", 0.5, 0, 0.4977], ["Fe", "2a", 0, 0, 0.6352], ["Fe", "2b", 0.5, 0, 0.1382], ["Ac", "2b", 0.5, 0, 0.7845], ["O", "2a", 0, 0, 0.4803], ["O", "2a", 0, 0, 0.8026], ["O", "2b", 0.5, 0, 0.3021], ["O", "2b", 0.5, 0, 0.9783], ["O", "8f", 0.2537, 0.2493, 0.1415]], "relaxed_in": "r²SCAN+U (U = 2.5 eV on Fe)", "before_relaxation": {"source": "a guess, made by putting other elements into another crystal's structure, and relaxing or resizing it with learned potentials", "space_group": "Amm2", "cell": {"a": 5.436, "b": 5.436, "c": 12.806}, "sites": [["Sr", "2a", 0, 0, 0], ["Sr", "2a", 0, 0, 0.2848], ["Sr", "2b", 0.5, 0, 0.4985], ["Fe", "2a", 0, 0, 0.6352], ["Fe", "2b", 0.5, 0, 0.1386], ["Ac", "2b", 0.5, 0, 0.7856], ["O", "2a", 0, 0, 0.4823], ["O", "2a", 0, 0, 0.8031], ["O", "2b", 0.5, 0, 0.3062], ["O", "2b", 0.5, 0, 0.9762], ["O", "8f", 0.256, 0.2456, 0.1419]]}}, "values": {"formation_energy_eV_per_atom": -2.709, "energy_above_hull_meV_per_atom": 4, "band_gap_eV": 0.42, "gap_is_direct": false, "least_direct_gap_eV": 0.45, "density_g_per_cm3": 6.33, "volume_Å3_per_atom": 13.68, "magnetic_order": "antiferromagnetic", "kind_of_order_is_decided_in_this_method": true, "net_moment_μB_per_formula_unit": 0.0, "formation_energy_with_spin_orbit_eV_per_atom": -2.708, "band_gap_with_spin_orbit_eV": 0.42, "dimensions_of_bonding": 3, "is_polar": true, "nearest_neighbours_Å": {"Fe–O": 1.92, "Ac–O": 2.47, "Sr–O": 2.49}, "neighbours": {"Sr1, Sr2 and Sr3": "9 O at 2.49 to 2.76 Å", "Fe1 and Fe2": "6 O at 1.92 to 2.13 Å [FeO₆ octahedron]", "Ac": "9 O (1 at 2.47, 4 at 2.65 and 4 at 2.75 Å)", "O1": "1 Fe at 1.97 Å and 5 Sr (1 at 2.50 and 4 at 2.75 Å)", "O2 and O3": "1 Fe at 2.09 to 2.13 Å, 3 Sr at 2.49 to 2.75 Å and 2 Ac at 2.75 Å", "O4": "1 Fe at 2.04 Å, 1 Ac at 2.47 Å and 4 Sr (2 at 2.75 and 2 at 2.76 Å)", "O5": "2 Fe at 1.92 and 1.96 Å (176° apart), 1 Ac at 2.65 Å and 3 Sr at 2.66 Å"}, "shortest_distances_of_other_pairs_Å": {"Sr–Fe": 3.24, "Fe–Ac": 3.32, "Sr–Sr": 3.61, "Sr–Ac": 3.65, "Fe–Fe": 3.88}, "lowest_mixture_of_other_formulas": [{"formula": "Sr2FeO4", "space_group": "I4/mmm", "share_of_atoms": 0.5, "formation_energy_eV_per_atom": -2.517, "structure_is_from": "the Materials Project"}, {"formula": "SrAcFeO4", "space_group": "I4mm", "share_of_atoms": 0.5, "formation_energy_eV_per_atom": -2.91, "structure_is_from": "Alexandria"}], "energy_above_that_mixture_meV_per_atom": 4}, "notes_on_the_results": {"notes": ["Through its 9 O, Sr1 shares faces with 5 Sr and 4 Fe, edges with 2 Sr and 2 Ac, and corners with 4 Sr, 1 Fe and 4 Ac. Through its 9 O, Sr2 shares faces with 1 Sr, 4 Fe and 4 Ac, edges with 4 Sr, and corners with 8 Sr and 1 Fe. Through its 9 O, Sr3 shares faces with 4 Sr, 4 Fe and 1 Ac, edges with 2 Sr and 2 Ac, and corners with 8 Sr and 1 Fe. Through its 6 O, Fe1 shares faces with 6 Sr and 2 Ac, and corners with 2 Sr and 4 Fe (Fe–O–Fe 176°). Through its 6 O, Fe2 shares faces with 6 Sr and 2 Ac, and corners with 1 Sr, 4 Fe (Fe–O–Fe 176°) and 1 Ac. Through its 9 O, Ac shares faces with 5 Sr and 4 Fe, edges with 4 Sr, and corners with 4 Sr, 1 Fe and 4 Ac.", "The relaxed crystal is itself among the listed phases, one built by analogy with a form of Sr₃NdMn₂O₈.", "In its magnetic order, a distortion shifts atoms by up to 0.07 Å, which is averaged out in the structure that is given. Before that averaging, Fe2 has 6 O at 1.88 to 2.09 Å; Fe1 has 6 O at 1.92 to 2.13 Å.", "Occupations of the d shells' natural orbitals, out of 1 for each spin, with U = 2.5 eV on Fe: Fe1, majority 1.00 × 3, 0.95, 0.94 and minority 0.30, 0.28, 0.12 × 3; Fe2, majority 1.00 × 3, 0.98, 0.83 and minority 0.32, 0.31, 0.14 × 2, 0.12.", "The electrons with a U may settle in several states, and this is the lowest that a search found in this cell."]}, "run_times": {"relaxation_and_ground_state": ["The learned potential PET-OMat, first guess at the structure, which DFT may not use (14 atoms): 13 s on 4 vCPUs (AMD EPYC).", "r²SCAN+U single point, 9 runs (14 atoms): from 49 s (120 k-points, light settings) to 1.9 min (144 k-points, spin-polarised, light settings) on 4 vCPUs (Intel Xeon), summing to 12 min.", "r²SCAN+U single point, 18 runs (spin-polarised): from 21 s (28 atoms, 72 k-points, light settings) to 3.9 min (28 atoms, 120 k-points) on 16 vCPUs, summing to 25 min.", "r²SCAN+U single point (56 atoms, 144 k-points, spin-polarised): 20 min on 32 vCPUs (Intel Xeon).", "r²SCAN+U search for the lowest filling of the orbitals, 2 runs (spin-polarised, light settings): 44 s (14 atoms, 3×3×3 k-mesh) and 56 s (56 atoms, 4 k-points) on 4 vCPUs (Intel Xeon).", "r²SCAN+U relaxation, 3 runs (spin-polarised): from 5.4 min (14 atoms, 200 k-points, 11 steps) to 24 min (28 atoms, 120 k-points, 22 steps) on 16 vCPUs, summing to 52 min.", "r²SCAN+U single point with band energies, 7 runs (56 atoms, spin-polarised): from 4.5 min (20 k-points, bands at 14 k-points) to 44 min (144 k-points, bands at 77 k-points) on 16 vCPUs, summing to 3.0 h.", "r²SCAN+U+SOC single point with band energies (56 atoms, 20 k-points, bands at 14 k-points): 23 min on 32 vCPUs (Intel Xeon).", "Together these used 93 vCPU-hours."]}}